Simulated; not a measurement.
{"formula": "ZnRu2O6", "space_group": "P4_2/mnm", "property": "band gap and magnetic moments under pressure", "method": {"name": "r²SCAN, from cells of slightly less and more volume with the shape and atoms relaxed, at 0 K", "program": "dft", "known_error": "In our tests of r²SCAN on nine mostly stiff crystals without moments, the gap's dE/d ln V was on average 1.0 eV from the measured one and its dE/dP 7 meV per GPa, though a soft crystal's error per GPa can be many times that, and those tests say nothing of a magnet's slopes."}, "notes": ["The remaining notes are on the crystal's structure and ground state.", "r²SCAN can choose the wrong magnetic order, or give one to a crystal that really has none."], "caution": "The crystal's structure or ground state is in some doubt; see the notes after the results.", "structure": {"cell": {"a": 4.592, "c": 9.074}, "sites": [["Zn", "2a", 0, 0, 0], ["Ru", "4e", 0, 0, 0.3296], ["O", "4f", 0.3165, 0.3165, 0], ["O", "8j", 0.2983, 0.2983, 0.3247]], "relaxed_in": "r²SCAN", "starting_structure": "a guess, made by putting other elements into another crystal's structure, and relaxing or resizing it with learned potentials"}, "values": {"gap_slope_with_pressure_meV_per_GPa": -11.3, "gap_slope_with_log_volume_eV": 2.35, "least_direct_gap_slope_with_log_volume_eV": 2.48, "log_moment_slope_with_log_volume": 0.81, "hydrostatic_bulk_modulus_GPa": 208}, "ground_state": {"method": "r²SCAN", "program": "dft", "energy_above_hull_meV_per_atom": 0, "band_gap_eV": 0.29, "magnetic_order": "antiferromagnetic"}, "notes_on_the_results": {"notes": ["With 1% less and more volume (steps of 0.01 in ln V), and the shape and atoms relaxed, in the same magnetic order, the pressure changes by +2.13 and −2.03 GPa, which is a bulk modulus of 208 GPa. Each 1% of volume changes a by 0.41% and c by 0.18%.", "The r²SCAN gap changes by −23 meV when squeezed and by +24 meV when stretched, so dE/d ln V is 2.35 eV and dE/dP is −11.3 meV per GPa.", "The least direct gap changes by −25 meV when squeezed and by +25 meV when stretched, so its dE/d ln V is 2.48 eV and its dE/dP is −12.0 meV per GPa.", "The integral of the spin density's size, which is 0.44 μB per atom, changes by −0.81% when squeezed and by +0.82% when stretched, so d ln m/d ln V is 0.81.", "The remaining notes are on the crystal's structure and ground state.", "Without a U, the gap in r²SCAN of a compound with moments on an open d shell can be several times too narrow.", "The ground state leaves out spin–orbit coupling, which is strong on Ru, and can change or remove the moments, and with them the order and any gap."]}, "run_times": {"this_property": ["r²SCAN relaxation in a fixed cell, 5 runs (18 atoms, 192 k-points, spin-polarised): from 19 s (1 step) to 38 s (4 steps) on 16 vCPUs (AMD EPYC), summing to 2.2 min.", "r²SCAN single point with band energies, 3 runs (18 atoms, 192 k-points, bands at 74 k-points, spin-polarised): 23 to 27 s each on 16 vCPUs (AMD EPYC), summing to 74 s.", "Together these used 55 vCPU-minutes."]}}